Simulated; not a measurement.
{"formula": "Ag2PtF6", "space_group": "P4_2/mnm", "property": "band gap under pressure", "method": {"name": "r²SCAN, from cells of slightly less and more volume with the shape and atoms relaxed, at 0 K", "program": "dft", "known_error": "In our tests of r²SCAN on nine mostly stiff crystals without moments, the gap's dE/d ln V was on average 1.0 eV from the measured one and its dE/dP 7 meV per GPa, though a soft crystal's error per GPa can be many times that."}, "notes": ["The slopes leave out spin–orbit coupling, which can change them.", "The remaining notes are on the crystal's structure and ground state.", "r²SCAN puts Cu's and Ag's filled d levels too high, so such a compound's gap is typically 1 to 2 eV too narrow, and can close."], "caution": "Some of these results are doubtful; see the notes after them.", "values": {"gap_slope_with_pressure_meV_per_GPa": -41.6, "gap_slope_with_log_volume_eV": 2.09, "least_direct_gap_slope_with_log_volume_eV": 1.98, "hydrostatic_bulk_modulus_GPa": 50.3}, "structure": {"cell": {"a": 5.173, "c": 10.523}, "sites": [["Ag", "4e", 0, 0, 0.3376], ["Pt", "2a", 0, 0, 0], ["F", "4f", 0.2675, 0.2675, 0], ["F", "8j", 0.3214, 0.3214, 0.3614]], "relaxed_in": "r²SCAN", "starting_structure": "a calculated one from the Open Quantum Materials Database"}, "ground_state": {"method": "r²SCAN", "program": "dft", "energy_above_hull_meV_per_atom": 0, "band_gap_eV": 1.94, "band_gap_with_spin_orbit_eV": 1.95, "magnetic_order": "none"}, "notes_on_the_results": {"notes": ["With 2% less and more volume (steps of 0.02 in ln V), and the shape and atoms relaxed, the pressure changes by +1.05 and −0.96 GPa, which is a bulk modulus of 50.3 GPa. Each 1% of volume changes a by 0.55% and c by −0.11%.", "The r²SCAN gap changes by −40 meV when squeezed and by +43 meV when stretched, so dE/d ln V is 2.09 eV and dE/dP is −41.6 meV per GPa.", "The least direct gap changes by −39 meV when squeezed and by +40 meV when stretched, so its dE/d ln V is 1.98 eV and its dE/dP is −39.4 meV per GPa.", "Its elastic constants didn't settle whether the structure is mechanically stable, and these results are for it with its symmetry kept."]}, "run_times": {"this_property": ["r²SCAN relaxation in a fixed cell, 7 runs (18 atoms, 128 k-points): from 7 s (1 step) to 11 s (3 steps) on 16 vCPUs (AMD EPYC), summing to 66 s.", "r²SCAN single point with band energies, 3 runs (18 atoms, bands at 16 k-points): from 12 s (36 k-points) to 15 s (75 k-points) on 4 vCPUs (AMD EPYC), summing to 41 s.", "Together these used 20 vCPU-minutes."]}}